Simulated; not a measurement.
{"formula": "BaSn2S4", "space_group": "Pnma", "property": "infrared spectrum", "method": {"name": "r²SCAN+rVV10, from the harmonic vibrations at Γ and the Born charges, with the response to a field in r²SCAN", "program": "dft", "known_error": "In our tests of r²SCAN on 200 measured infrared and Raman lines of 41 crystals, half of the frequencies were within 1.6% and nine in ten within 7%, soft ones worst, but no intensity was compared with a measurement."}, "notes": ["By symmetry, the optical modes are 11Ag + 7B1g + 11B2g + 7B3g, seen in Raman spectra alone; 13B1u + 9B2u + 13B3u, seen in infrared spectra alone; and 10Au, seen in neither.", "Only a few kinds of bond are examined in naming a mode's motion, so it may also stretch others.", "The lines are at their harmonic, transverse frequencies, and a negative one is imaginary. Stability away from Γ wasn't calculated. Intensities are areas, averaged over directions and for a mole of the formula as it's written. A relative one has the largest as 100, and is null where symmetry forbids the line. Brackets give the direction of the field that is absorbed. Only the main shares of the kinetic energy are given.", "The values leave out spin–orbit coupling.", "The remaining notes are on the crystal's structure and ground state.", "The gap in r²SCAN+rVV10 is typically 20 to 30% too narrow, by our tests."], "caution": "Some of these results are doubtful; see the notes after them.", "structure": {"cell": {"a": 14.942, "b": 8.839, "c": 6.649}, "sites": [["Ba", "4c", 0.2287, 0.25, 0.4689], ["Sn", "4a", 0, 0, 0], ["Sn", "4c", 0.419, 0.25, 0.9047], ["S", "4c", 0.0642, 0.25, 0.7548], ["S", "4c", 0.4219, 0.25, 0.2621], ["S", "8d", 0.1563, 0.5375, 0.2546]], "relaxed_in": "r²SCAN+rVV10", "starting_structure": "a calculated one from the Alexandria database"}, "values": {"infrared_active_lines": 35, "strongest_line_cm-1": null, "as_calculated_for_the_unstable_structure": {"strongest_line_cm-1": 338, "its_intensity_km_per_mol": 323, "total_intensity_km_per_mol": 2882, "highest_polar_longitudinal_frequency_cm-1": 376, "lines": [{"frequency_cm-1": -52, "symmetry": "Au", "relative_intensity": null, "raman_active": false, "kinetic_energy": "S 78%, Sn 21%"}, {"frequency_cm-1": -47, "symmetry": "B2u (∥ b)", "relative_intensity": 10, "raman_active": false, "kinetic_energy": "S 71%, Sn 27%"}, {"frequency_cm-1": 18, "symmetry": "Au", "relative_intensity": null, "raman_active": false, "kinetic_energy": "Sn 64%, S 29%"}, {"frequency_cm-1": 35, "symmetry": "B3g", "relative_intensity": null, "raman_active": true, "kinetic_energy": "Ba 69%, S 18%"}, {"frequency_cm-1": 37, "symmetry": "B3u (∥ a)", "relative_intensity": 0, "raman_active": false, "kinetic_energy": "Sn 75%, S 22%"}, {"frequency_cm-1": 38, "symmetry": "Au", "relative_intensity": null, "raman_active": false, "kinetic_energy": "Sn 92%"}, {"frequency_cm-1": 39, "symmetry": "B1u (∥ c)", "relative_intensity": 3, "raman_active": false, "kinetic_energy": "Ba 53%, S 32%, Sn 15%"}, {"frequency_cm-1": 43, "symmetry": "B2u (∥ b)", "relative_intensity": 6, "raman_active": false, "kinetic_energy": "Sn 63%, S 31%"}, {"frequency_cm-1": 44, "symmetry": "B2u (∥ b)", "relative_intensity": 18, "raman_active": false, "kinetic_energy": "Sn 64%, Ba 21%"}, {"frequency_cm-1": 45, "symmetry": "Ag", "relative_intensity": null, "raman_active": true, "kinetic_energy": "Ba 70%, S 19%"}, {"frequency_cm-1": 50, "symmetry": "B2g", "relative_intensity": null, "raman_active": true, "kinetic_energy": "Ba 50%, Sn 34%, S 16%"}, {"frequency_cm-1": 52, "symmetry": "Ag", "relative_intensity": null, "raman_active": true, "kinetic_energy": "Ba 48%, Sn 33%, S 19%"}, {"frequency_cm-1": 54, "symmetry": "B1u (∥ c)", "relative_intensity": 0, "raman_active": false, "kinetic_energy": "Sn 50%, Ba 30%, S 20%"}, {"frequency_cm-1": 54, "symmetry": "Au", "relative_intensity": null, "raman_active": false, "kinetic_energy": "Sn 58%, S 41%"}, {"frequency_cm-1": 64, "symmetry": "B2u (∥ b)", "relative_intensity": 66, "raman_active": false, "kinetic_energy": "S 41%, Sn 37%, Ba 22%"}, {"frequency_cm-1": 64, "symmetry": "B3u (∥ a)", "relative_intensity": 2, "raman_active": false, "kinetic_energy": "Ba 71%, Sn 19%"}, {"frequency_cm-1": 64, "symmetry": "B1g", "relative_intensity": null, "raman_active": true, "kinetic_energy": "Sn 51%, Ba 34%, S 15%"}, {"frequency_cm-1": 68, "symmetry": "B2g", "relative_intensity": null, "raman_active": true, "kinetic_energy": "Ba 41%, Sn 30%, S 29%"}, {"frequency_cm-1": 71, "symmetry": "B1u (∥ c)", "relative_intensity": 5, "raman_active": false, "kinetic_energy": "Sn 73%, Ba 17%"}, {"frequency_cm-1": 76, "symmetry": "B3u (∥ a)", "relative_intensity": 2, "raman_active": false, "kinetic_energy": "Sn 81%"}, {"frequency_cm-1": 79, "symmetry": "B1u (∥ c)", "relative_intensity": 0, "raman_active": false, "kinetic_energy": "Sn 66%, Ba 22%"}, {"frequency_cm-1": 79, "symmetry": "Au", "relative_intensity": null, "raman_active": false, "kinetic_energy": "Sn 46%, Ba 38%, S 16%"}, {"frequency_cm-1": 80, "symmetry": "B2u (∥ b)", "relative_intensity": 43, "raman_active": false, "kinetic_energy": "Sn 58%, S 41%"}, {"frequency_cm-1": 87, "symmetry": "Au", "relative_intensity": null, "raman_active": false, "kinetic_energy": "S 45%, Sn 36%, Ba 19%"}, {"frequency_cm-1": 87, "symmetry": "B3g", "relative_intensity": null, "raman_active": true, "kinetic_energy": "Sn 58%, S 29%"}, {"frequency_cm-1": 91, "symmetry": "Ag", "relative_intensity": null, "raman_active": true, "kinetic_energy": "Sn 40%, Ba 39%, S 21%"}, {"frequency_cm-1": 96, "symmetry": "Ag", "relative_intensity": null, "raman_active": true, "kinetic_energy": "Sn 52%, Ba 26%, S 23%"}, {"frequency_cm-1": 96, "symmetry": "B2g", "relative_intensity": null, "raman_active": true, "kinetic_energy": "Sn 48%, S 27%, Ba 24%"}, {"frequency_cm-1": 99, "symmetry": "B3u (∥ a)", "relative_intensity": 36, "raman_active": false, "kinetic_energy": "S 56%, Sn 24%, Ba 19%"}, {"frequency_cm-1": 99, "symmetry": "B1u (∥ c)", "relative_intensity": 67, "raman_active": false, "kinetic_energy": "Sn 55%, S 40%"}, {"frequency_cm-1": 100, "symmetry": "B2u (∥ b)", "relative_intensity": 13, "raman_active": false, "kinetic_energy": "S 62%, Sn 37%"}, {"frequency_cm-1": 102, "symmetry": "B1g", "relative_intensity": null, "raman_active": true, "kinetic_energy": "Ba 58%, S 22%, Sn 19%"}, {"frequency_cm-1": 103, "symmetry": "Au", "relative_intensity": null, "raman_active": false, "kinetic_energy": "S 72%, Sn 20%"}, {"frequency_cm-1": 103, "symmetry": "B3u (∥ a)", "relative_intensity": 13, "raman_active": false, "kinetic_energy": "Sn 75%, S 23%"}, {"frequency_cm-1": 110, "symmetry": "B2g", "relative_intensity": null, "raman_active": true, "kinetic_energy": "Ba 62%, Sn 27%"}, {"frequency_cm-1": 115, "symmetry": "B3u (∥ a)", "relative_intensity": 10, "raman_active": false, "kinetic_energy": "Ba 52%, S 26%, Sn 22%"}, {"frequency_cm-1": 129, "symmetry": "B1u (∥ c)", "relative_intensity": 0, "raman_active": false, "kinetic_energy": "S 39%, Ba 31%, Sn 30%"}, {"frequency_cm-1": 129, "symmetry": "B2u (∥ b)", "relative_intensity": 27, "raman_active": false, "kinetic_energy": "S 51%, Sn 45%"}, {"frequency_cm-1": 135, "symmetry": "B1u (∥ c)", "relative_intensity": 15, "raman_active": false, "kinetic_energy": "Sn 84%"}, {"frequency_cm-1": 139, "symmetry": "Au", "relative_intensity": null, "raman_active": false, "kinetic_energy": "Sn 40%, S 35%, Ba 25%"}, {"frequency_cm-1": 141, "symmetry": "B3u (∥ a)", "relative_intensity": 0, "raman_active": false, "kinetic_energy": "Sn 69%, S 22%"}, {"frequency_cm-1": 144, "symmetry": "B1g", "relative_intensity": null, "raman_active": true, "kinetic_energy": "S 97%"}, {"frequency_cm-1": 144, "symmetry": "B3g", "relative_intensity": null, "raman_active": true, "kinetic_energy": "S 92%"}, {"frequency_cm-1": 149, "symmetry": "Ag", "relative_intensity": null, "raman_active": true, "kinetic_energy": "S 95%"}, {"frequency_cm-1": 151, "symmetry": "B3g", "relative_intensity": null, "raman_active": true, "kinetic_energy": "S 97%"}, {"frequency_cm-1": 153, "symmetry": "B1g", "relative_intensity": null, "raman_active": true, "kinetic_energy": "S 96%"}, {"frequency_cm-1": 153, "symmetry": "B2g", "relative_intensity": null, "raman_active": true, "kinetic_energy": "S 89%"}, {"frequency_cm-1": 160, "symmetry": "B3u (∥ a)", "relative_intensity": 49, "raman_active": false, "kinetic_energy": "S 79%, Sn 20%"}, {"frequency_cm-1": 166, "symmetry": "B1u (∥ c)", "relative_intensity": 96, "raman_active": false, "kinetic_energy": "S 80%, Sn 16%"}, {"frequency_cm-1": 172, "symmetry": "Au", "relative_intensity": null, "raman_active": false, "kinetic_energy": "S 99%"}, {"frequency_cm-1": 176, "symmetry": "B2u (∥ b)", "relative_intensity": 30, "raman_active": false, "kinetic_energy": "S 83%, Ba 15%"}, {"frequency_cm-1": 179, "symmetry": "B3u (∥ a)", "relative_intensity": 13, "raman_active": false, "kinetic_energy": "S 83%"}, {"frequency_cm-1": 184, "symmetry": "B1u (∥ c)", "relative_intensity": 3, "raman_active": false, "kinetic_energy": "S 91%"}, {"frequency_cm-1": 184, "symmetry": "B1g", "relative_intensity": null, "raman_active": true, "kinetic_energy": "S 99%"}, {"frequency_cm-1": 186, "symmetry": "B3g", "relative_intensity": null, "raman_active": true, "kinetic_energy": "S 91%"}, {"frequency_cm-1": 189, "symmetry": "Ag", "relative_intensity": null, "raman_active": true, "kinetic_energy": "S 96%"}, {"frequency_cm-1": 193, "symmetry": "B2g", "relative_intensity": null, "raman_active": true, "kinetic_energy": "S 96%"}, {"frequency_cm-1": 198, "symmetry": "B3u (∥ a)", "relative_intensity": 10, "raman_active": false, "kinetic_energy": "S 89%"}, {"frequency_cm-1": 199, "symmetry": "Ag", "relative_intensity": null, "raman_active": true, "kinetic_energy": "S 84%"}, {"frequency_cm-1": 200, "symmetry": "B1u (∥ c)", "relative_intensity": 36, "raman_active": false, "kinetic_energy": "S 82%"}, {"frequency_cm-1": 201, "symmetry": "B3g", "relative_intensity": null, "raman_active": true, "kinetic_energy": "S 93%"}, {"frequency_cm-1": 202, "symmetry": "B1g", "relative_intensity": null, "raman_active": true, "kinetic_energy": "S 91%"}, {"frequency_cm-1": 209, "symmetry": "B2g", "relative_intensity": null, "raman_active": true, "kinetic_energy": "S 88%"}, {"frequency_cm-1": 218, "symmetry": "Ag", "relative_intensity": null, "raman_active": true, "kinetic_energy": "S 86%"}, {"frequency_cm-1": 218, "symmetry": "B2g", "relative_intensity": null, "raman_active": true, "kinetic_energy": "S 85%"}, {"frequency_cm-1": 327, "symmetry": "Ag", "relative_intensity": null, "raman_active": true, "kinetic_energy": "S 80%, Sn 19%", "motion": "stretches Sn–S"}, {"frequency_cm-1": 328, "symmetry": "B2g", "relative_intensity": null, "raman_active": true, "kinetic_energy": "S 80%, Sn 20%", "motion": "stretches Sn–S"}, {"frequency_cm-1": 331, "symmetry": "B3u (∥ a)", "relative_intensity": 46, "raman_active": false, "kinetic_energy": "S 81%, Sn 19%", "motion": "stretches Sn–S"}, {"frequency_cm-1": 333, "symmetry": "B2u (∥ b)", "relative_intensity": 96, "raman_active": false, "kinetic_energy": "S 80%, Sn 20%", "motion": "stretches Sn–S"}, {"frequency_cm-1": 334, "symmetry": "B3g", "relative_intensity": null, "raman_active": true, "kinetic_energy": "S 80%, Sn 20%", "motion": "stretches Sn–S"}, {"frequency_cm-1": 335, "symmetry": "Au", "relative_intensity": null, "raman_active": false, "kinetic_energy": "S 79%, Sn 21%", "motion": "stretches Sn–S"}, {"frequency_cm-1": 337, "symmetry": "B1g", "relative_intensity": null, "raman_active": true, "kinetic_energy": "S 79%, Sn 21%", "motion": "stretches Sn–S"}, {"frequency_cm-1": 338, "symmetry": "B3u (∥ a)", "relative_intensity": 0, "raman_active": false, "kinetic_energy": "S 87%", "motion": "stretches Sn–S"}, {"frequency_cm-1": 338, "symmetry": "B1u (∥ c)", "relative_intensity": 100, "raman_active": false, "kinetic_energy": "S 91%", "motion": "stretches Sn–S"}, {"frequency_cm-1": 339, "symmetry": "B1u (∥ c)", "relative_intensity": 35, "raman_active": false, "kinetic_energy": "S 82%, Sn 18%", "motion": "stretches Sn–S"}, {"frequency_cm-1": 345, "symmetry": "Ag", "relative_intensity": null, "raman_active": true, "kinetic_energy": "S 98%", "motion": "stretches Sn–S"}, {"frequency_cm-1": 346, "symmetry": "B2g", "relative_intensity": null, "raman_active": true, "kinetic_energy": "S 98%", "motion": "stretches Sn–S"}, {"frequency_cm-1": 348, "symmetry": "B3u (∥ a)", "relative_intensity": 22, "raman_active": false, "kinetic_energy": "S 87%", "motion": "stretches Sn–S"}, {"frequency_cm-1": 355, "symmetry": "B1u (∥ c)", "relative_intensity": 19, "raman_active": false, "kinetic_energy": "S 81%, Sn 19%", "motion": "stretches Sn–S"}, {"frequency_cm-1": 361, "symmetry": "Ag", "relative_intensity": null, "raman_active": true, "kinetic_energy": "S 79%, Sn 21%", "motion": "stretches Sn–S"}, {"frequency_cm-1": 364, "symmetry": "B2g", "relative_intensity": null, "raman_active": true, "kinetic_energy": "S 80%, Sn 20%", "motion": "stretches Sn–S"}]}}, "ground_state": {"method": "r²SCAN+rVV10", "program": "dft", "energy_above_hull_meV_per_atom": 102, "magnetic_order": "none"}, "notes_on_the_results": {"notes": ["The second strongest line, at 166 cm⁻¹, is 96% as strong as the strongest, so a small error could make them change places. No line or strength counts as a value, since the structure is unstable.", "The Born charges, as means over directions and each element's atoms, are 2.78 for Ba, 3.24 for Sn and −2.31 for S. A line's dipole needn't follow from the mean Born charges, since their principal values run from 2.25 to 3.58 for Ba, from 1.81 to 5.09 for Sn and from −3.79 to −1.30 for S.", "An imaginary frequency means that in r²SCAN+rVV10 the crystal would distort along that vibration. Moving the atoms along the vibration at 52i cm⁻¹ would lower the space group to P2_12_12_1."]}, "run_times": {"this_property": ["r²SCAN+rVV10 finite-difference Γ-point phonons with their ground state (28 atoms, 16 k-points): 4.5 min on 16 vCPUs (Intel Xeon).", "r²SCAN DFPT permittivity and Born charges with their ground state (28 atoms, 16 k-points, further k-points of its own for the field's response): 90 s on 16 vCPUs (Intel Xeon).", "Together these used 96 vCPU-minutes."]}}